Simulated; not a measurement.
{"formula": "Hf3NiGe3", "space_group": "C2/m", "property": "plasma frequency and Fermi velocity", "method": {"name": "r²SCAN", "program": "The DFT code and BoltzTraP2 26.3.1", "known_error": "In our tests on 28 metals, its plasma frequencies missed the measured ones by 13% in the median and were mostly too high, most of all in the magnets Fe and FeSn, at 1.7 and 2.6 times the measured."}, "notes": ["BoltzTraP2 interpolated the bands from 1796 irreducible k-points. The sums over the Fermi surface are at 300 K, without spin–orbit coupling. The plasma frequency is Drude's, unscreened. All electrons are taken to have one mean free path λ, which isn't calculated. Correlations that make electrons heavier are left out."], "values": {"plasma_frequency_eV": 2.4, "rms_fermi_velocity_1e5_m_per_s": 2.87, "resistivity_times_mean_free_path_1e-16_ohm_m2": 27.9, "lowest_plasma_frequency_eV": 2.18, "highest_plasma_frequency_eV": 2.63, "resistivity_times_mean_free_path_along_best_axis_1e-16_ohm_m2": 25.9, "resistivity_times_mean_free_path_along_worst_axis_1e-16_ohm_m2": 29.7}, "structure": {"cell": {"a": 9.875, "b": 3.869, "c": 13.123, "beta": 109.75}, "sites": [["Hf", "4i", 0.019, 0, 0.3788], ["Hf", "4i", 0.1028, 0, 0.9195], ["Hf", "4i", 0.2429, 0, 0.2295], ["Ni", "4i", 0.2645, 0, 0.6115], ["Ge", "4i", 0.3573, 0, 0.4591], ["Ge", "4i", 0.3756, 0, 0.9247], ["Ge", "4i", 0.4777, 0, 0.7648]], "relaxed_in": "r²SCAN", "starting_structure": "a calculated one from the Alexandria database"}, "ground_state": {"method": "r²SCAN", "program": "dft", "energy_above_hull_meV_per_atom": 17, "magnetic_order": "none"}, "notes_on_the_results": {"notes": ["The plasma frequency is 2.63 eV along a, 2.35 normal to the ab plane and 2.18 along b, with a root mean square of 2.40. On their own k-mesh, these sums have 0.45 states per eV and atom at the Fermi level.", "The resistivity times λ is 25.9 × 10⁻¹⁶ Ω m² at 7° from a, 28.4 at 7° from the normal to the ab plane and 29.7 along b, with a harmonic mean of 27.9."]}, "run_times": {"this_property": ["r²SCAN single point with band energies, 8 runs (14 atoms, 225 k-points): from 22 s (bands at 82 k-points) to 78 s (bands at 898 k-points) on 16 vCPUs, summing to 6.1 min.", "BoltzTraP2, band interpolation and Boltzmann transport, 4 runs (14 atoms, 6 bands): from 2 s (82 irreducible k-points) to 12 s (1,796 irreducible k-points) on 4 vCPUs (Intel Xeon), summing to 20 s.", "Together these used 99 vCPU-minutes."]}}